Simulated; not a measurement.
{"material": "amorphous SiO₂/largely crystalline HfO₂ with an oxide layer of 50% Al and 50% Ti, at 3.6×10¹⁴ cations/cm²", "family": "thinner and thicker dipole layers between amorphous silica and largely crystalline hafnia", "design": {"dopant": "Al", "codopant": "Ti", "share": 50, "cations": 4}, "added_cations_1e14_per_cm2": {"Al": 1.81, "Ti": 1.81}, "method": "Learned potentials made this structure. NEP89 quenched the two films, and PET-MAD relaxed them, and then, with every mass set to 25 u, melted the middle of the stack at 5000 K, held it at 3200 K for 4.5 ps, cooled it to 1400 K in 9 ps and then to 100 K, and relaxed it. r²SCAN at 500 eV (PAW, Γ point, dipole correction) then relaxed it for up to 12 steps, towards 0.12 eV/Å. Atoms tagged 0 stayed where the potentials put them, and those tagged 2 moved as one body. The undoped stacks' and crystalline oxides' values were calculated beforehand in the DFT code, with the same PAW files. A threshold shift is the vacuum step of a blank, which is the same stack with a layer of HfO₂, less this stack's. The blank's layer has as many cations as this one. What HSE06 adds to the blank is taken from a blank with eight. No cell was tested for whether bonds still join the silica to the hafnia.", "check_against_measurements": "At this dose the method failed its check. With La, Al and Y, mean shifts from the blank were 0.165 V off, where predicting no shift gives 0.166, though the three came out in the measured order. From the stack with no layer, which wasn't the check's zero, they were 0.05 V off. The measured values were interpolated or scaled from other doses, and the other elements and quantities are unchecked at this one. Measured with Al alone, in other stacks: +40 mV for each 10¹⁴/cm² (Suarez-Segovia et al., IEEE Electron Device Letters), and +0.12 V for 0.56 nm of its oxide (Zheng et al., IEEE Transactions on Electron Devices, 2022). Measured with Ti alone, in other stacks: about +0.25 V for 1 nm of its oxide (Maeng et al., Applied Physics Letters 96, 082905, 2010).", "limits": "There is no silicon channel, gate metal or fixed charge, and the layer was put at the interface by hand. The potentials have no explicit long-range electrostatics. PET-MAD's energies favour large dipoles more than r²SCAN's do, so it probably exaggerates differences between layers. The slab's free faces can set its gap. The melt's height is fixed by an assumed volume for each oxide, which the added thickness mostly repeats.", "note": "This is one small glass. Its step scatters from glass to glass by 0.6 to 1.2 V, depending on the layer, so only the mean of many is a prediction. A state's shares are as the DFT code divides it among the atoms, and another division would give other shares.", "zero_of_the_shifts": "The blank only adds HfO₂ to HfO₂, which should shift nothing, yet its vacuum step lies 0.21 ± 0.05 V from that of the stack with no layer, for an unknown cause. So the zero of these shifts is unsure by about that much, and those from the blank were mostly more negative than the measured ones.", "threshold_shift_of_all_cells_V": {"mean": 0.027, "standard_error": 0.071, "cells": 127, "mean_from_the_stack_with_no_layer": 0.244}, "r2SCAN": {"vacuum_step_hafnia_less_silica_eV": -1.772, "slab_gap_eV": 3.126, "highest_filled_state_shares": {"O": 0.92, "Si": 0.0, "Hf": 0.05, "Al": 0.0, "Ti": 0.02}, "lowest_empty_state_shares": {"O": 0.17, "Si": 0.0, "Hf": 0.04, "Al": 0.0, "Ti": 0.78}, "threshold_shift_V": 0.066, "largest_force_left_eV_per_angstrom": 0.091, "dopants": {"Al": {"effective_coordination_number": 4.37, "oxygen_bond_angstrom": 1.802, "share_of_its_oxygens_on_Si": 0.22, "share_of_its_oxygens_on_Hf": 0.67}, "Ti": {"effective_coordination_number": 3.78, "oxygen_bond_angstrom": 1.838, "share_of_its_oxygens_on_Si": 0.25, "share_of_its_oxygens_on_Hf": 0.62}}, "Si_O_Si_bridges": 45, "oxygens_on_one_Si": 6, "O_O_bonds": 0}, "structure_from_the_learned_potentials": {"cell_angstrom": [10.5, 10.5, 28.0], "elements": "O O O O O Si Si O Si Si Si Si O O O O O O Si O O O Si O Si Si O Si Si O O O O O O Si O O O O Si O O O O Si Si Si O O O Si Si Si O O O O O O O Si O O O Si O O Si Si O O Hf Hf O Hf Hf O Hf O O O O O Hf O O O O Hf O O Hf Hf Hf Hf Hf O Hf O O Hf Hf O O O O O O O O Hf O O Hf O Hf O O O O O Hf O O Hf O O O O O Hf O O O O Hf O Hf O O O Hf O Al O O O O O Ti Al Ti O O", "tags": "11100010101011010011110001001100010111001110101101010011110111000111000021212112221112111112212111112221211122222222222121111112212221112112122211111111111", "positions_angstrom": [[7.993, 0.86, 10.299], [1.28, 7.902, 9.87], [1.739, 9.989, 14.945], [3.056, 2.138, 5.49], [9.836, 2.84, 7.782], [6.588, 8.017, 8.739], [9.486, 8.17, 11.649], [6.633, 6.939, 7.535], [2.809, 8.248, 9.526], [5.746, 5.693, 7.047], [7.664, 4.468, 12.432], [9.728, 3.36, 6.228], [9.517, 9.394, 10.597], [3.908, 9.136, 17.032], [7.892, 8.933, 8.584], [5.655, 1.848, 14.904], [4.562, 0.267, 6.657], [6.863, 2.815, 7.722], [6.659, 7.272, 11.789], [2.425, 2.551, 11.298], [6.79, 3.759, 13.601], [6.436, 7.488, 10.222], [1.737, 2.535, 6.323], [1.404, 1.349, 7.399], [3.181, 6.99, 6.902], [0.638, 6.428, 10.125], [0.522, 5.616, 8.732], [4.098, 9.515, 7.524], [2.494, 0.258, 13.694], [3.611, 9.673, 13.189], [2.936, 9.624, 8.675], [5.341, 8.984, 8.413], [10.031, 4.957, 6.353], [1.496, 0.461, 12.412], [1.696, 6.51, 6.501], [1.044, 1.646, 11.396], [3.676, 8.375, 10.864], [2.991, 7.035, 12.995], [3.284, 7.019, 8.537], [5.412, 4.876, 8.408], [6.207, 2.241, 13.45], [0.7, 1.427, 9.836], [7.904, 3.369, 11.245], [1.871, 3.975, 7.092], [4.922, 2.249, 12.436], [6.883, 3.196, 6.128], [2.384, 5.566, 12.591], [3.968, 3.125, 11.451], [3.531, 8.483, 6.401], [3.646, 4.561, 12.22], [0.426, 2.668, 5.367], [3.901, 8.263, 12.459], [5.512, 3.273, 8.522], [0.095, 1.511, 8.355], [9.706, 6.79, 10.795], [7.993, 8.037, 12.334], [1.537, 5.626, 11.196], [1.383, 5.232, 13.846], [6.562, 4.777, 5.998], [7.456, 1.361, 12.833], [9.997, 1.969, 11.931], [8.663, 10.117, 9.433], [9.449, 0.382, 8.257], [4.343, 6.039, 6.322], [8.344, 2.953, 5.52], [8.392, 1.834, 11.56], [4.908, 3.097, 10.078], [5.463, 7.877, 12.679], [0.892, 5.282, 7.193], [4.426, 1.811, 6.28], [4.299, 2.592, 7.704], [5.72, 2.302, 5.432], [7.461, 1.632, 22.202], [0.536, 2.506, 18.45], [2.208, 0.489, 22.622], [0.361, 7.644, 18.51], [3.96, 1.639, 22.202], [2.373, 4.004, 19.012], [9.143, 0.024, 17.368], [2.205, 5.743, 22.63], [0.458, 2.892, 20.623], [9.208, 8.182, 22.571], [5.551, 4.002, 18.934], [2.276, 1.372, 18.717], [3.966, 2.529, 18.533], [5.713, 0.489, 22.625], [4.132, 3.669, 16.661], [8.938, 9.773, 15.262], [5.674, 1.462, 18.638], [7.459, 2.621, 18.465], [9.451, 3.996, 18.834], [0.456, 5.418, 20.815], [3.956, 6.893, 22.2], [2.169, 10.343, 17.23], [9.209, 9.55, 21.093], [5.657, 5.264, 17.274], [7.332, 7.749, 18.6], [7.464, 4.282, 17.281], [0.034, 8.797, 14.782], [8.95, 6.625, 18.408], [9.206, 5.741, 22.633], [0.457, 1.635, 22.203], [5.71, 9.554, 21.097], [0.408, 6.012, 17.166], [5.708, 5.745, 22.629], [2.135, 9.206, 18.923], [0.047, 8.438, 12.818], [3.902, 1.095, 16.813], [7.461, 0.167, 20.805], [5.708, 2.931, 22.577], [9.209, 2.927, 22.585], [2.207, 9.556, 21.093], [2.205, 8.184, 22.566], [0.457, 8.144, 20.613], [7.459, 6.89, 22.202], [0.457, 0.171, 20.807], [9.208, 4.3, 21.11], [7.468, 2.89, 20.624], [5.704, 8.185, 22.572], [5.684, 9.25, 18.906], [3.959, 8.145, 20.613], [9.451, 4.473, 15.716], [2.183, 5.119, 17.352], [2.164, 6.686, 18.801], [9.389, 7.139, 14.958], [5.692, 10.4, 17.155], [3.873, 6.268, 16.969], [7.463, 8.139, 20.615], [3.957, 5.417, 20.817], [7.526, 9.132, 17.184], [3.962, 0.171, 20.809], [5.708, 4.305, 21.107], [2.21, 2.93, 22.577], [7.462, 1.134, 16.997], [0.415, 0.912, 17.037], [1.189, 3.467, 16.87], [0.456, 6.892, 22.199], [6.079, 9.375, 15.252], [3.869, 7.787, 18.497], [9.207, 0.484, 22.623], [9.276, 9.2, 18.962], [7.46, 5.417, 20.816], [2.205, 4.303, 21.106], [3.96, 2.892, 20.62], [4.066, 2.253, 15.473], [9.074, 5.002, 12.985], [6.82, 6.844, 16.462], [6.763, 5.687, 11.925], [2.939, 1.682, 14.291], [0.527, 8.811, 16.875], [7.431, 8.348, 15.454], [9.23, 5.087, 17.405], [10.052, 5.435, 14.431], [9.181, 1.512, 18.769], [5.658, 6.63, 18.796]]}, "structure_after_r2SCAN": {"cell_angstrom": [10.5, 10.5, 28.0], "elements": "O O O O O Si Si O Si Si Si Si O O O O O O Si O O O Si O Si Si O Si Si O O O O O O Si O O O O Si O O O O Si Si Si O O O Si Si Si O O O O O O O Si O O O Si O O Si Si O O Hf Hf O Hf Hf O Hf O O O O O Hf O O O O Hf O O Hf Hf Hf Hf Hf O Hf O O Hf Hf O O O O O O O O Hf O O Hf O Hf O O O O O Hf O O Hf O O O O O Hf O O O O Hf O Hf O O O Hf O Al O O O O O Ti Al Ti O O", "tags": "11100010101011010011110001001100010111001110101101010011110111000111000021212112221112111112212111112221211122222222222121111112212221112112122211111111111", "positions_angstrom": [[8.044, 0.729, 10.322], [1.322, 7.845, 9.944], [1.858, 9.518, 14.792], [3.056, 2.138, 5.49], [9.836, 2.84, 7.782], [6.588, 8.017, 8.739], [9.509, 8.037, 11.589], [6.633, 6.939, 7.535], [2.824, 8.234, 9.529], [5.746, 5.693, 7.047], [7.826, 4.28, 12.342], [9.728, 3.36, 6.228], [9.578, 9.285, 10.567], [4.144, 8.295, 16.901], [7.892, 8.933, 8.584], [5.858, 1.604, 14.826], [4.562, 0.267, 6.657], [6.863, 2.815, 7.722], [6.744, 7.086, 11.726], [2.521, 2.368, 11.332], [6.912, 3.625, 13.521], [6.469, 7.419, 10.193], [1.737, 2.535, 6.323], [1.404, 1.349, 7.399], [3.181, 6.99, 6.902], [0.674, 6.361, 10.137], [0.522, 5.616, 8.732], [4.098, 9.515, 7.524], [2.56, -0.092, 13.592], [3.793, 9.442, 13.144], [2.936, 9.624, 8.675], [5.341, 8.984, 8.413], [10.031, 4.957, 6.353], [1.619, 0.177, 12.279], [1.696, 6.51, 6.501], [1.143, 1.458, 11.385], [3.753, 8.275, 10.826], [2.976, 6.876, 12.943], [3.284, 7.019, 8.537], [5.412, 4.876, 8.408], [6.338, 2.097, 13.391], [0.725, 1.405, 9.826], [8.049, 3.177, 11.171], [1.871, 3.975, 7.092], [5.025, 2.127, 12.417], [6.883, 3.196, 6.128], [2.453, 5.38, 12.519], [4.055, 2.981, 11.434], [3.531, 8.483, 6.401], [3.738, 4.445, 12.124], [0.426, 2.668, 5.367], [3.984, 8.029, 12.401], [5.512, 3.273, 8.522], [0.095, 1.511, 8.355], [9.701, 6.669, 10.728], [8.032, 7.901, 12.303], [1.551, 5.485, 11.168], [1.554, 4.904, 13.792], [6.562, 4.777, 5.998], [7.585, 1.212, 12.818], [10.118, 1.751, 11.989], [8.72, 10.048, 9.424], [9.449, 0.382, 8.257], [4.343, 6.039, 6.322], [8.344, 2.953, 5.52], [8.524, 1.665, 11.563], [4.985, 3.013, 10.07], [5.49, 7.506, 12.626], [0.892, 5.282, 7.193], [4.426, 1.811, 6.28], [4.299, 2.592, 7.704], [5.72, 2.302, 5.432], [7.701, 0.645, 22.061], [0.76, 1.613, 18.327], [2.448, -0.498, 22.48], [0.631, 6.768, 18.324], [4.201, 0.652, 22.06], [2.571, 3.061, 18.878], [9.314, -0.788, 17.308], [2.446, 4.755, 22.488], [0.698, 1.905, 20.482], [9.448, 7.195, 22.43], [5.802, 3.066, 18.783], [2.537, 0.451, 18.56], [4.196, 1.627, 18.41], [5.953, -0.499, 22.484], [4.242, 2.891, 16.644], [9.17, 9.081, 15.249], [5.875, 0.523, 18.549], [7.649, 1.762, 18.327], [9.689, 3.1, 18.689], [0.696, 4.43, 20.673], [4.196, 5.905, 22.058], [2.418, 9.488, 17.089], [9.449, 8.563, 20.951], [5.889, 4.4, 17.128], [7.572, 6.818, 18.442], [7.703, 3.45, 17.17], [0.271, 8.19, 14.686], [9.213, 5.732, 18.259], [9.446, 4.753, 22.491], [0.698, 0.648, 22.061], [5.95, 8.566, 20.955], [0.649, 5.169, 16.952], [5.948, 4.757, 22.487], [2.38, 8.274, 18.777], [0.124, 8.169, 12.724], [4.17, 0.275, 16.599], [7.701, -0.82, 20.663], [5.948, 1.944, 22.435], [9.449, 1.94, 22.443], [2.448, 8.569, 20.952], [2.445, 7.196, 22.424], [0.698, 7.156, 20.471], [7.699, 5.902, 22.06], [0.698, -0.817, 20.665], [9.448, 3.312, 20.968], [7.708, 1.903, 20.482], [5.945, 7.198, 22.43], [5.896, 8.286, 18.774], [4.199, 7.157, 20.472], [9.584, 3.759, 15.516], [2.416, 4.233, 17.226], [2.395, 5.754, 18.667], [9.547, 6.556, 14.883], [5.898, 9.518, 17.061], [4.11, 5.434, 16.831], [7.703, 7.152, 20.474], [4.197, 4.43, 20.675], [7.743, 8.303, 17.115], [4.202, -0.817, 20.668], [5.948, 3.318, 20.965], [2.45, 1.943, 22.435], [7.64, 0.319, 16.87], [0.618, 0.008, 16.995], [1.323, 2.621, 16.752], [0.697, 5.904, 22.057], [6.338, 8.63, 15.147], [4.103, 6.891, 18.346], [9.447, -0.503, 22.481], [9.558, 8.28, 18.802], [7.7, 4.429, 20.674], [2.446, 3.316, 20.964], [4.2, 1.905, 20.478], [4.243, 1.584, 15.395], [9.274, 4.714, 12.874], [7.048, 6.045, 16.346], [6.986, 5.515, 11.785], [3.017, 1.294, 14.241], [0.94, 7.914, 16.668], [7.691, 7.587, 15.376], [9.478, 4.2, 17.262], [10.231, 4.88, 14.387], [9.361, 0.65, 18.696], [5.907, 5.69, 18.669]]}, "run_times": ["melt and quench of 2 cells with the learned potential PET-MAD, 64 runs (155 atoms): 1,878 to 4,129 s each on 4 vCPUs (AMD EPYC, Intel Xeon).", "r²SCAN relaxation, 128 runs (155 atoms): 105 to 705 s each on 16 vCPUs (AMD EPYC, Intel Xeon).", "HSE06 single point, 4 runs (155 atoms): 358 to 824 s each on 16 vCPUs (AMD EPYC, Intel Xeon)."]}